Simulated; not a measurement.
{"material": "Zr2Al3", "space_group": "Fdd2 (43)", "method": "Plane-wave PAW DFT in our DFT code, on a perfect, fully ordered crystal, which may really be disordered, or stable only at another pressure or temperature. The main method, r²SCAN, relaxed it at 0 K within its space group, and searched its primitive cell for a lower electronic or magnetic state. Its Fermi surface is in r²SCAN, PBEsol, LAK (the meta-GGA of Lebeda, Aschebrock and Kümmel), HSE06 and r²SCAN with spin–orbit coupling, all from that structure and any moments, with no further search. Spin–orbit coupling is left out unless it's named. The interpolated bands were cut into sheets at a row of energies, for a thermal mean at 295 K, and Chambers's formula was summed over the electrons' semiclassical orbits on them, without magnetic breakdown. Except in any section on phonons, the scattering isn't calculated. Every state is assumed to have either the same mean free path λ or the same relaxation time, whose size then cancels from the weak-field Hall coefficient.", "definitions": "The Hall tensor R is that of E = (R B) × J, and is negative for electrons. Its mean is a third of its trace. The Hall density is 1/|eR|, from that mean, and counts the carriers only for a single round pocket. ρλ is the resistivity times an equal path, and its mean is that of the mean conductivity. The Hall mobility is the size of the mean R over the mean resistivity, so in an anisotropic metal it mixes directions. It's left out where the anisotropy is extreme, or puts it above the mobility for every choice of axes. The ballistic conductance is per area of the named plane. x lies along a, y in the plane of a and b, and z at right angles to both.", "tests": "Our tests, as shares of a Hall tensor's largest component (or of 0.5e-10 m³/C, if that is more), for assumed scattering: in the main method, finer meshes and sheets moved about 4,000 metals' tensors at 0 K by a median 0.3%, about one in 100 by over 10%, and the worst by 56%. Our own sum over the triangles stands in for the orbits where the usual sheets failed, where ρλ differs over tenfold between directions, or where the tensors at 0 and 295 K lie very far apart. In PBEsol, VASP with BoltzTraP2 repeated 131 cells of up to 8 atoms within a median 2.5% for equal paths and 5% for equal times, though a tenth were over about 20% off, and the worst 73%. The finer settings moved the mean transverse magnetoresistance at 100 T nm by a median 0.3% of itself and up to 20%, where it's over 0.001%. HSE06's k-mesh is twice as coarse as the others', and neither it nor the phonons' meshes were tested.", "lab_check": "Our Hall coefficients missed their lab check, which was fixed beforehand for equal paths. In 15 nonmagnetic compounds at room temperature, two of them silicides and none an aluminide, the main method's differed from the measured ones by a median 59%, with one sign wrong, and 5 of 14 elements' signs were wrong too. For equal times the compounds' differed by 57%, with no sign wrong. With the phonons' own scattering they differed by 39%, with no sign wrong, in the 14 that gave a value. Most of the measurements are of films or were read off figures, and three doubtful ones were left out. Other studies of three of our worst misses, which we looked for only afterwards, differ from those used by up to tenfold and lie nearer to ours, so these figures may overstate our errors up to twofold.", "series": ["The Al–Zr system: Hall coefficients"], "doubts": ["Some of these results are doubtful; see the notes after them."], "with_the_phonons'_scattering": "Its phonons weren't calculated, so its stability is unchecked too.", "Hall_coefficient_at_295_K_for_assumed_scattering_1e-10_m3_C": {"r²SCAN": {"equal_mean_free_paths": {"field along a": 4.72, "field along b": 2.55, "field along c": 6.7, "mean": 4.66}, "equal_relaxation_times": {"field along a": 3.77, "field along b": 3.1, "field along c": 5.18, "mean": 4.02}}, "PBEsol": {"equal_mean_free_paths": {"field along a": 5.07, "field along b": 2.63, "field along c": 6.84, "mean": 4.85}, "equal_relaxation_times": {"field along a": 3.83, "field along b": 3.14, "field along c": 5.48, "mean": 4.15}}, "LAK": {"equal_mean_free_paths": {"field along a": 4.44, "field along b": 2.46, "field along c": 6.51, "mean": 4.47}, "equal_relaxation_times": {"field along a": 3.59, "field along b": 3.03, "field along c": 4.96, "mean": 3.86}}, "HSE06": {"equal_mean_free_paths": {"field along a": 4.59, "field along b": 2.56, "field along c": 6.5, "mean": 4.55}, "equal_relaxation_times": {"field along a": 3.53, "field along b": 3.0, "field along c": 5.28, "mean": 3.94}}, "r²SCAN with spin–orbit coupling": {"equal_mean_free_paths": {"field along a": 4.7, "field along b": 2.52, "field along c": 6.67, "mean": 4.63}, "equal_relaxation_times": {"field along a": 3.74, "field along b": 3.06, "field along c": 5.04, "mean": 3.95}}}, "its_mean_for_equal_paths": {"sign": "All 5 methods with a value have it positive, though they share that assumption.", "range_across_methods_1e-10_m3_C": 0.38, "as_percent_of_their_mean_size": 8.2}, "from_that_mean": {"r²SCAN": {"sign": "as of holes", "Hall_density_1e22_per_cm3": 1.34, "Hall_density_per_atom": 0.25, "Hall_mobility_for_each_nm_of_path_cm2_V_s": 2.36}, "PBEsol": {"sign": "as of holes", "Hall_density_1e22_per_cm3": 1.29, "Hall_density_per_atom": 0.24, "Hall_mobility_for_each_nm_of_path_cm2_V_s": 2.44}, "LAK": {"sign": "as of holes", "Hall_density_1e22_per_cm3": 1.4, "Hall_density_per_atom": 0.26, "Hall_mobility_for_each_nm_of_path_cm2_V_s": 2.27}, "HSE06": {"sign": "as of holes", "Hall_density_1e22_per_cm3": 1.37, "Hall_density_per_atom": 0.255, "Hall_mobility_for_each_nm_of_path_cm2_V_s": 2.27}, "r²SCAN with spin–orbit coupling": {"sign": "as of holes", "Hall_density_1e22_per_cm3": 1.35, "Hall_density_per_atom": 0.251, "Hall_mobility_for_each_nm_of_path_cm2_V_s": 2.34}}, "by_band_in_r²SCAN_for_equal_paths": {"about": "The bands near the Fermi level, upwards in energy, but for those with next to no part. Two that a screw axis sticks together on a face of the zone count as one.", "bands": [{"percent_of_the_conductivity": 3.7, "part_of_the_mean_Hall_coefficient_1e-10_m3_C": 1.17}, {"percent_of_the_conductivity": 13.6, "part_of_the_mean_Hall_coefficient_1e-10_m3_C": 3.24}, {"percent_of_the_conductivity": 45.9, "part_of_the_mean_Hall_coefficient_1e-10_m3_C": 1.34}, {"percent_of_the_conductivity": 36.8, "part_of_the_mean_Hall_coefficient_1e-10_m3_C": -1.09}]}, "magnetoresistance": {"about": "The rise of the resistivity in a field, in % and to no finer than 0.001, for equal paths. It depends only on the field times the path. A mean is over fields and currents along x, y and z. These values have no lab check.", "transverse_mean": {"r²SCAN": {"100 T nm": 1.5, "1000 T nm": 43.0}, "PBEsol": {"100 T nm": 1.5, "1000 T nm": 43.0}, "LAK": {"100 T nm": 1.5, "1000 T nm": 42.0}, "HSE06": {"100 T nm": 1.4, "1000 T nm": 42.0}, "r²SCAN with spin–orbit coupling": {"100 T nm": 1.5, "1000 T nm": 42.0}}, "longitudinal_mean": {"r²SCAN": {"100 T nm": 0.52, "1000 T nm": 15.0}, "PBEsol": {"100 T nm": 0.55, "1000 T nm": 16.0}, "LAK": {"100 T nm": 0.51, "1000 T nm": 15.0}, "HSE06": {"100 T nm": 0.48, "1000 T nm": 15.0}, "r²SCAN with spin–orbit coupling": {"100 T nm": 0.51, "1000 T nm": 15.0}}, "in_r²SCAN_at_100_T_nm": {"field along x": {"current along x": 0.61, "current along y": 1.8, "current along z": 0.73}, "field along y": {"current along x": 2.2, "current along y": 0.66, "current along z": 0.78}, "field along z": {"current along x": 1.5, "current along y": 1.9, "current along z": 0.29}}}, "Fermi_surface": {"r²SCAN": {"rho_lambda_1e-16_ohm_m2": {"along a": 22.1, "along b": 28.5, "along c": 14.0, "mean": 19.8}, "mean_speed_1e5_m_s": 4.08, "ballistic_conductance_1e15_S_m2": {"(001)": 0.48, "(100)": 0.357, "(010)": 0.302, "(110)": 0.335, "(101)": 0.442, "(011)": 0.457, "(111)": 0.429}}, "PBEsol": {"rho_lambda_1e-16_ohm_m2": {"along a": 22.2, "along b": 29.3, "along c": 13.9, "mean": 19.9}, "mean_speed_1e5_m_s": 3.66, "ballistic_conductance_1e15_S_m2": {"(001)": 0.479, "(100)": 0.355, "(010)": 0.295, "(110)": 0.332, "(101)": 0.441, "(011)": 0.456, "(111)": 0.428}}, "LAK": {"rho_lambda_1e-16_ohm_m2": {"along a": 22.1, "along b": 27.7, "along c": 14.0, "mean": 19.7}, "mean_speed_1e5_m_s": 4.25, "ballistic_conductance_1e15_S_m2": {"(001)": 0.48, "(100)": 0.358, "(010)": 0.309, "(110)": 0.337, "(101)": 0.443, "(011)": 0.458, "(111)": 0.43}}, "HSE06": {"rho_lambda_1e-16_ohm_m2": {"along a": 22.4, "along b": 29.0, "along c": 14.2, "mean": 20.1}, "mean_speed_1e5_m_s": 4.92, "ballistic_conductance_1e15_S_m2": {"(001)": 0.473, "(100)": 0.351, "(010)": 0.299, "(110)": 0.33, "(101)": 0.434, "(011)": 0.45, "(111)": 0.422}}, "r²SCAN with spin–orbit coupling": {"rho_lambda_1e-16_ohm_m2": {"along a": 22.2, "along b": 28.5, "along c": 14.0, "mean": 19.8}, "mean_speed_1e5_m_s": 4.07, "ballistic_conductance_1e15_S_m2": {"(001)": 0.48, "(100)": 0.356, "(010)": 0.302, "(110)": 0.334, "(101)": 0.441, "(011)": 0.457, "(111)": 0.429}}}, "at_0_K": {"Hall_coefficient_1e-10_m3_C": {"r²SCAN": {"equal_mean_free_paths": {"field along a": 4.66, "field along b": 2.08, "field along c": 6.87, "mean": 4.54}, "equal_relaxation_times": {"field along a": 3.78, "field along b": 2.99, "field along c": 5.44, "mean": 4.07}}}, "largest_change_of_a_component_with_finer_meshes_and_sheets_in_r²SCAN": {"equal_mean_free_paths": {"1e-10_m3_C": 0.016, "percent_of_the_largest_component": 0.2}, "equal_relaxation_times": {"1e-10_m3_C": 0.011, "percent_of_the_largest_component": 0.2}}}, "copper_calculated_likewise": {"Hall_coefficient_at_295_K_1e-10_m3_C": {"with_the_phonons'_scattering": {"r²SCAN": -0.399, "PBEsol": -0.389, "RPBE": -0.477}, "equal_mean_free_paths": {"r²SCAN": -0.357, "PBEsol": -0.358, "LAK": -0.35, "HSE06": -0.375}, "equal_relaxation_times": {"r²SCAN": -0.452, "PBEsol": -0.453, "LAK": -0.444, "HSE06": -0.472}}, "transverse_magnetoresistance_at_100_T_nm_percent": {"r²SCAN": 0.027, "PBEsol": 0.027, "LAK": 0.027, "HSE06": 0.028}}, "structure_in_r²SCAN": {"conventional_cell": {"lengths_A": [9.5938, 13.9489, 5.5654], "angles_deg": [90.0, 90.0, 90.0]}, "primitive_vectors_A": [[0.0, 6.9745, 2.7827], [4.7969, 0.0, 2.7827], [4.7969, 6.9745, 0.0]], "fractional_sites": [["Zr", 0.1286, 0.8712, 0.2661], ["Zr", 0.8712, 0.1286, 0.7341], ["Zr", 0.9839, 0.5159, 0.1214], ["Zr", 0.5159, 0.9839, 0.3788], ["Al", 0.1407, 0.1407, 0.8593], ["Al", 0.3907, 0.3907, 0.1093], ["Al", 0.5545, 0.461, 0.677], ["Al", 0.461, 0.5545, 0.3076], ["Al", 0.573, 0.9424, 0.6955], ["Al", 0.9424, 0.573, 0.789]]}, "notes_on_the_results": {"doubts": ["In HSE06 the program warned of a possible lower state, with a gap or unpaired spins, though true metals can get that warning too. None was searched for.", "In r²SCAN its ρλ differs 2-fold between directions, so a polycrystal's Hall coefficient can lie far from this mean."]}, "run_times": ["r²SCAN relaxation of the crystal, with a search for lower electronic states, in our DFT code (10 atoms): 462 s on 32 vCPUs (AMD EPYC 9755).", "r²SCAN Fermi sheets at 295 K, with their orbits in a magnetic field, in our DFT code (10 atoms): 157 s on 16 vCPUs (AMD EPYC).", "r²SCAN Fermi sheets at 0 K, with their orbits in a magnetic field, in our DFT code, 2 runs (10 atoms): 34 to 147 s each on 16 vCPUs (AMD EPYC, Intel Xeon).", "PBEsol Fermi sheets at 295 K, with their orbits in a magnetic field, in our DFT code (10 atoms): 112 s on 16 vCPUs (AMD EPYC).", "LAK Fermi sheets at 295 K, with their orbits in a magnetic field, in our DFT code (10 atoms): 85 s on 16 vCPUs (AMD EPYC).", "HSE06 Fermi sheets at 295 K, with their orbits in a magnetic field, in our DFT code (10 atoms): 261 s on 16 vCPUs (AMD EPYC).", "r²SCAN with spin–orbit coupling Fermi sheets at 295 K, with their orbits in a magnetic field, in our DFT code (10 atoms): 346 s on 16 vCPUs (AMD EPYC)."]}